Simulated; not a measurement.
{"material": "amorphous SrZrO₃ on GaN", "family": "amorphous insulators on GaN and silicon carbide", "design": {"channel": "GaN", "host": "Sr", "guest": "Zr", "share": 0.5, "nitrogen": 0}, "what": "one cell of amorphous SrZrO₃", "formula": "Sr20Zr20O60", "method": "Quenched from the melt with the learned potential PET-MAD, which also gave the vibrations, and relaxed with its cell in r²SCAN (our DFT code). The gap with vibrations is from one snapshot, so its difference from the gap at rest is noisy. A gap is at Γ. It passes over one filled level for every 20 anions, and up to as many empty ones that are spread over fewer than ten atoms. The optical permittivity is from r²SCAN in VASP.", "check_against_measurements": {"summary": "Barriers for holes were compared with 18 photoemission values from three groups, mostly of simple oxides on GaN. A change of insulator within one group's values was 0.63 eV off, against 1.03 eV for predicting no change, but among the metal oxides alone it was hardly better than predicting no change. Barriers for electrons failed the same check (1.6 eV off, no better than no change), and oxynitrides, the interface's own dipole and the other properties are unchecked.", "properties": {"barrier for holes": {"bar": "missed, with an error in a change of 0.63 eV, where 0.5 was allowed and predicting no change gives 1.03", "least_change_taken_as_resolved": "0.65 eV"}}, "failed": {"barrier for electrons": "an error in a change of 1.63 eV, against a bar of 0.50 and 1.60 for predicting no change"}}, "known_limit": "Against 12 measured cases on GaN and SiC, ten of this method's conduction edges were within about 0.8 eV, as often high as low. MgO's was about 3 eV too low, and that of an oxide of Al and Ti 1.5 eV too high. So a change in the barrier for electrons between insulators was no better than predicting none.", "caveats": ["By our own rule, a cell is partly crystallised if its cations' strongest Bragg peak is over half a perfect crystal's. Glassy ones have 0.15 to 0.4 of it, and some lie between.", "The hybrid's gaps of these glasses can miss those of real films by about 2 eV either way. Silica's is 9.9 eV against a measured 8.9 (Afanas'ev and Stesmans, 2000), and MgO's barriers on GaN are 2.3 eV for holes and 0.1 for electrons, against a measured 1.2 and 2.8 (Supardan and colleagues, 2019)."], "quench_ps": 14.1, "partly_crystallised": true, "density_g_cm3": 4.325, "optical_permittivity_zz": 3.343, "gap_ev": {"r2scan": 3.678, "hse06": 4.593, "dielectric_dependent_pbe0": 5.747, "dielectric_dependent_pbe0_with_vibrations": 5.488}, "cations": {"Sr": {"anions_around": 5.75, "median_bond_angstrom": 2.528}, "Zr": {"anions_around": 5.6, "median_bond_angstrom": 2.09}}, "largest_force_left_ev_angstrom": 0.038, "structure_from_learned_potential": {"lattice_angstrom": [[12.065, 0.0, 0.0], [0.0, 12.065, 0.0], [0.0, 0.0, 12.065]], "sites_fractional": [["Zr", 0.2749, 0.568, 0.5514], ["Zr", 1.0, 0.7237, 0.8791], ["O", 0.4395, 0.5369, 0.5499], ["Sr", 0.5051, 0.816, 0.0746], ["Sr", 0.001, 0.2529, 0.2871], ["O", 0.6595, 0.9522, 0.6866], ["Zr", 0.5996, 0.0839, 0.042], ["Sr", 0.381, 0.5571, 0.0301], ["O", 0.5858, 0.8972, 0.4615], ["O", 0.4053, 0.7307, 0.9216], ["Zr", 0.9346, 0.9668, 0.3276], ["O", 0.9975, 0.5742, 0.7892], ["Zr", 0.1923, 0.0626, 0.4005], ["Sr", 0.1851, 0.7777, 0.1239], ["O", 0.0146, 0.093, 0.4283], ["O", 0.0503, 0.3675, 0.4437], ["O", 0.3389, 0.2764, 0.1127], ["Zr", 0.1332, 0.7732, 0.4113], ["O", 0.7928, 0.9931, 0.4141], ["O", 0.1913, 0.1538, 0.9223], ["Sr", 0.8475, 0.6477, 0.1988], ["Sr", 0.3357, 0.0774, 0.1701], ["Zr", 0.8729, 0.1759, 0.0469], ["O", 0.5427, 0.9639, 0.9249], ["O", 0.9635, 0.3012, 0.0992], ["O", 0.1555, 0.4194, 0.2236], ["O", 0.0713, 0.0368, 0.7484], ["O", 0.343, 0.0099, 0.3658], ["Sr", 0.8433, 0.1585, 0.5482], ["O", 0.7442, 0.7265, 0.569], ["Zr", 0.7354, 0.6841, 0.9144], ["O", 0.0313, 0.7914, 0.7209], ["Sr", 0.4119, 0.6091, 0.3247], ["O", 0.1171, 0.9173, 0.3156], ["Sr", 0.4439, 0.3246, 0.5165], ["Sr", 0.2687, 0.0628, 0.6832], ["Zr", 0.5849, 0.1339, 0.6647], ["Zr", 0.143, 0.9902, 0.9333], ["O", 0.9899, 0.8216, 0.4861], ["Sr", 0.8599, 0.8882, 0.0666], ["O", 0.0592, 0.3655, 0.8644], ["O", 0.2921, 0.7163, 0.4587], ["Zr", 0.531, 0.8903, 0.7798], ["Zr", 0.0803, 0.5108, 0.3456], ["Sr", 0.8934, 0.4461, 0.9363], ["Zr", 0.5044, 0.3193, 0.1225], ["O", 0.1036, 0.6109, 0.4916], ["O", 0.256, 0.6227, 0.7106], ["O", 0.2784, 0.4482, 0.4174], ["O", 0.6208, 0.7527, 0.8149], ["O", 0.4567, 0.0173, 0.6839], ["O", 0.9279, 0.5082, 0.3042], ["O", 0.2035, 0.2424, 0.7262], ["O", 0.1951, 0.1867, 0.2785], ["O", 0.7571, 0.044, 0.0083], ["O", 0.1838, 0.9387, 0.5397], ["O", 0.6271, 0.2069, 0.164], ["Zr", 0.7276, 0.8869, 0.5382], ["Sr", 0.5738, 0.0789, 0.3423], ["O", 0.4227, 0.7866, 0.6959], ["O", 0.9948, 0.2445, 0.6532], ["Zr", 0.031, 0.9238, 0.6257], ["O", 0.5253, 0.9969, 0.1584], ["O", 0.3682, 0.7063, 0.1679], ["O", 0.0423, 0.8579, 0.9795], ["O", 0.1855, 0.4433, 0.6416], ["Zr", 0.3006, 0.3358, 0.2802], ["Zr", 0.1294, 0.3005, 0.572], ["O", 0.976, 0.1059, 0.9343], ["O", 0.7257, 0.5342, 0.8415], ["O", 0.5304, 0.4263, 0.0049], ["O", 0.9126, 0.0733, 0.1973], ["O", 0.8956, 0.8294, 0.2467], ["O", 0.7275, 0.1737, 0.7308], ["O", 0.4224, 0.4475, 0.2146], ["O", 0.6926, 0.7267, 0.0675], ["O", 0.2451, 0.9117, 0.824], ["O", 0.4938, 0.2667, 0.7114], ["Sr", 0.5839, 0.6351, 0.6606], ["Sr", 0.8172, 0.0084, 0.8113], ["O", 0.2392, 0.1882, 0.5126], ["O", 0.9031, 0.6403, 0.9983], ["O", 0.8446, 0.8035, 0.8655], ["O", 0.2354, 0.9567, 0.0588], ["Sr", 0.1525, 0.3243, 0.0449], ["O", 0.5089, 0.2049, 0.9771], ["Sr", 0.3988, 0.883, 0.5127], ["Sr", 0.3557, 0.2715, 0.8666], ["Zr", 0.2947, 0.7535, 0.8119], ["Sr", 0.6374, 0.3424, 0.8541], ["O", 0.1129, 0.6734, 0.2813], ["O", 0.2633, 0.4466, 0.9104], ["O", 0.1665, 0.667, 0.9064], ["O", 0.6138, 0.1796, 0.5135], ["Sr", 0.9347, 0.6526, 0.6003], ["O", 0.8734, 0.9728, 0.6221], ["O", 0.4341, 0.2491, 0.3262], ["Zr", 0.0627, 0.2068, 0.806], ["Zr", 0.1551, 0.507, 0.8028], ["O", 0.7877, 0.277, 0.9551]]}, "structure_after_r2scan": {"lattice_angstrom": [[12.136, 0.214, 0.071], [0.214, 11.803, 0.116], [0.071, 0.116, 12.166]], "sites_fractional": [["Zr", 0.2986, 0.5523, 0.5631], ["Zr", 0.9984, 0.737, 0.8727], ["O", 0.4588, 0.5396, 0.5558], ["Sr", 0.4972, 0.8191, 0.0747], ["Sr", 0.9913, 0.2346, 0.2903], ["O", 0.6483, 0.9697, 0.6974], ["Zr", 0.6035, 0.0895, 0.049], ["Sr", 0.3975, 0.5811, 0.9756], ["O", 0.5727, 0.9161, 0.4844], ["O", 0.4059, 0.7807, 0.8963], ["Zr", 0.9215, 0.9414, 0.327], ["O", 0.0039, 0.584, 0.7911], ["Zr", 0.1767, 0.0349, 0.3907], ["Sr", 0.1654, 0.7783, 0.125], ["O", 0.0016, 0.0621, 0.4375], ["O", 0.0532, 0.3525, 0.4348], ["O", 0.3479, 0.2684, 0.1499], ["Zr", 0.1232, 0.7575, 0.4175], ["O", 0.7772, 0.9682, 0.4049], ["O", 0.1948, 0.1613, 0.9199], ["Sr", 0.8233, 0.6304, 0.1844], ["Sr", 0.3441, 0.0614, 0.1747], ["Zr", 0.8846, 0.1763, 0.0463], ["O", 0.5484, 0.9697, 0.9379], ["O", 0.9899, 0.2822, 0.1035], ["O", 0.1913, 0.4247, 0.2476], ["O", 0.0496, 0.064, 0.7073], ["O", 0.3172, 0.9615, 0.3461], ["Sr", 0.8608, 0.183, 0.5678], ["O", 0.7396, 0.7286, 0.575], ["Zr", 0.7305, 0.696, 0.903], ["O", 0.0224, 0.8063, 0.715], ["Sr", 0.3342, 0.5755, 0.2821], ["O", 0.0986, 0.896, 0.3075], ["Sr", 0.5013, 0.3472, 0.4816], ["Sr", 0.2739, 0.0443, 0.6596], ["Zr", 0.5978, 0.156, 0.6717], ["Zr", 0.1362, 0.0026, 0.9449], ["O", 0.9737, 0.8192, 0.4791], ["Sr", 0.8478, 0.8827, 0.067], ["O", 0.0754, 0.3739, 0.8697], ["O", 0.283, 0.6857, 0.456], ["Zr", 0.5165, 0.912, 0.7896], ["Zr", 0.0697, 0.5014, 0.343], ["Sr", 0.9019, 0.4553, 0.9225], ["Zr", 0.5046, 0.3273, 0.1414], ["O", 0.075, 0.6015, 0.484], ["O", 0.2866, 0.6255, 0.7162], ["O", 0.2856, 0.4029, 0.4649], ["O", 0.6096, 0.7578, 0.8046], ["O", 0.4553, 0.0758, 0.7394], ["O", 0.9295, 0.4896, 0.2764], ["O", 0.2159, 0.2321, 0.7106], ["O", 0.1858, 0.1651, 0.2733], ["O", 0.7613, 0.0558, 0.0062], ["O", 0.176, 0.9087, 0.5268], ["O", 0.6237, 0.209, 0.177], ["Zr", 0.7184, 0.8946, 0.5494], ["Sr", 0.5972, 0.073, 0.348], ["O", 0.3902, 0.8547, 0.6855], ["O", 0.0073, 0.2898, 0.6554], ["Zr", 0.0166, 0.9369, 0.6051], ["O", 0.538, 0.9919, 0.1662], ["O", 0.3535, 0.6907, 0.1304], ["O", 0.0319, 0.866, 0.981], ["O", 0.1884, 0.4532, 0.6548], ["Zr", 0.2986, 0.2897, 0.3196], ["Zr", 0.1509, 0.3111, 0.5649], ["O", 0.9811, 0.1132, 0.9215], ["O", 0.7262, 0.543, 0.8302], ["O", 0.5372, 0.449, 0.0355], ["O", 0.9052, 0.0614, 0.1975], ["O", 0.8879, 0.806, 0.2399], ["O", 0.737, 0.1922, 0.7411], ["O", 0.4521, 0.408, 0.2821], ["O", 0.6826, 0.7298, 0.0551], ["O", 0.2099, 0.9287, 0.8181], ["O", 0.5218, 0.3047, 0.7068], ["Sr", 0.6056, 0.6174, 0.6675], ["Sr", 0.8222, 0.0165, 0.8104], ["O", 0.2171, 0.1666, 0.4946], ["O", 0.8981, 0.6485, 0.9909], ["O", 0.8386, 0.8135, 0.8571], ["O", 0.2298, 0.9572, 0.0642], ["Sr", 0.1753, 0.3274, 0.0553], ["O", 0.5132, 0.2185, 0.985], ["Sr", 0.3979, 0.8457, 0.4845], ["Sr", 0.3701, 0.2498, 0.8404], ["Zr", 0.285, 0.7777, 0.797], ["Sr", 0.6397, 0.3521, 0.8746], ["O", 0.1335, 0.6576, 0.2835], ["O", 0.28, 0.4426, 0.9077], ["O", 0.1703, 0.678, 0.8973], ["O", 0.645, 0.1898, 0.5178], ["Sr", 0.9291, 0.6557, 0.6094], ["O", 0.8551, 0.9812, 0.616], ["O", 0.4243, 0.1963, 0.3668], ["Zr", 0.0745, 0.2185, 0.7961], ["Zr", 0.1659, 0.5146, 0.8089], ["O", 0.7956, 0.2963, 0.9775]]}, "run_times": ["r²SCAN and HSE06 on the channel's crystal in our DFT code (4 atoms): 11 s on 16 vCPUs (Intel Xeon).", "melt, quench and vibrations of the glass with PET-MAD, 6 runs (100 atoms): 1,918 to 2,003 s each on 4 vCPUs (AMD EPYC).", "r²SCAN relaxation of the glass in our DFT code, 6 runs (100 atoms): 253 to 902 s each on 16 vCPUs (AMD EPYC, Intel Xeon).", "levels of the glass in our DFT code, once with HSE06 and twice with dielectric-dependent PBE0, 6 runs (100 atoms): 263 to 706 s each on 16 vCPUs (AMD EPYC, Intel Xeon).", "melt and quench of the insulator on the channel with PET-MAD, 10 runs (282 atoms): 787 to 1,663 s each on 16 vCPUs (AMD EPYC, Intel Xeon).", "r²SCAN relaxation of the stack in our DFT code, 10 runs (372 atoms): 418 to 1,068 s each on 16 vCPUs (AMD EPYC, Intel Xeon)."]}